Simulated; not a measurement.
{"material": "amorphous Si₇₂Ca₁₇Y₁₁ oxynitride with 39% N", "nominal_atomic_percent": {"Ca": 6.84, "N": 23.31, "O": 36.46, "Si": 28.97, "Y": 4.43}, "how_its_cells_were_made": "The learned potential PET-MAD-S 1.6 cooled 6 melts of about 101 atoms (starting temperature 3900 to 4100 K) at 85 to 91 K/ps, with its pressure corrected to DFT's, to 45% of their starting temperature, and then to 300 K in a few ps. VASP, in r²SCAN+rVV10 without spin, then relaxed each glass's atoms and volume at 0 K. Springs kept the hot anions from pairing. So fast a quench leaves more disorder than a real glass has, and the composition may really crystallise or unmix.", "cell": "Number 1 of 6. One cell's values scatter about the glass's.", "atoms_in_the_cell": {"Ca": 7, "N": 24, "O": 37, "Si": 30, "Y": 4}, "structure": {"method": "A learned potential's quench, last relaxed in r²SCAN+rVV10 by our DFT code.", "cubic_cell_side_angstrom": 10.9, "positions_angstrom": {"Ca": [[2.75, 2.55, 10.6], [10.26, 2.1, 3.03], [3.79, 0.76, 2.37], [6.23, 0.59, 4.8], [2.03, 4.94, 3.88], [8.1, 5.08, 2.24], [10.39, 7.74, 5.25]], "N": [[7.8, 5.54, 8.64], [4.0, 5.89, 6.41], [7.56, 9.51, 8.3], [10.14, 9.96, 4.1], [4.15, 1.42, 9.12], [5.31, 5.41, 8.78], [1.15, 1.14, 4.42], [5.39, 4.83, 3.15], [6.19, 7.48, 7.02], [1.8, 7.83, 1.34], [0.55, 1.44, 10.13], [9.0, 0.18, 10.05], [9.28, 0.47, 7.04], [10.83, 5.47, 7.99], [0.65, 7.47, 9.84], [6.21, 7.39, 2.13], [3.7, 8.77, 5.98], [1.09, 9.84, 6.08], [3.51, 6.86, 2.79], [5.16, 9.71, 3.52], [2.28, 9.54, 3.58], [8.96, 7.36, 7.02], [7.8, 9.81, 2.49], [9.17, 4.43, 6.5]], "O": [[1.14, 7.07, 3.96], [0.79, 3.84, 2.28], [6.62, 4.63, 6.49], [0.25, 4.74, 5.21], [7.87, 9.47, 5.66], [5.46, 7.17, 4.6], [5.55, 1.95, 6.67], [1.57, 7.44, 7.29], [0.75, 2.89, 7.1], [10.66, 6.02, 1.04], [3.75, 3.58, 7.57], [4.35, 6.94, 0.19], [6.19, 10.87, 10.42], [9.47, 2.95, 8.89], [2.84, 1.34, 6.79], [4.8, 9.53, 9.09], [9.46, 2.78, 0.63], [5.45, 2.27, 3.64], [10.12, 0.17, 1.61], [6.88, 3.15, 1.63], [8.99, 3.7, 3.78], [6.8, 3.19, 9.6], [2.53, 5.57, 8.83], [9.05, 6.22, 4.18], [3.75, 0.46, 4.74], [3.59, 0.02, 0.37], [6.65, 8.16, 10.46], [6.67, 5.57, 0.24], [0.61, 4.01, 10.45], [10.05, 8.43, 1.59], [4.21, 2.81, 1.43], [0.59, 9.81, 10.77], [10.45, 9.58, 8.42], [2.09, 9.6, 8.47], [2.38, 5.26, 0.8], [8.37, 1.09, 4.65], [3.02, 3.09, 4.78]], "Si": [[6.44, 8.98, 2.77], [2.11, 7.92, 3.04], [9.17, 5.85, 7.67], [1.18, 6.44, 8.55], [5.95, 7.05, 0.47], [9.46, 4.82, 4.81], [0.81, 4.75, 0.98], [4.48, 0.04, 9.96], [0.25, 7.58, 0.7], [0.79, 9.08, 9.35], [5.12, 6.47, 3.19], [3.05, 6.7, 1.13], [10.4, 2.8, 10.19], [10.88, 4.22, 6.81], [0.94, 10.36, 4.49], [6.39, 9.45, 9.51], [9.01, 10.43, 8.49], [3.84, 5.17, 7.93], [8.99, 10.74, 5.43], [5.45, 3.3, 2.37], [7.66, 8.4, 6.96], [9.47, 9.75, 2.44], [6.64, 4.8, 9.68], [3.76, 9.71, 4.49], [2.57, 1.61, 5.16], [4.18, 1.99, 7.6], [6.45, 5.86, 7.55], [10.5, 0.23, 10.86], [2.19, 8.92, 6.9], [4.75, 7.35, 6.06]], "Y": [[0.7, 0.82, 7.62], [7.55, 1.73, 0.16], [7.89, 2.82, 7.46], [5.03, 3.88, 5.27]]}}, "density": {"method": "The volume that VASP's r²SCAN+rVV10 gave after the learned potential's quench.", "known_error": "It was 4% from the measured density (root mean square) in 45 oxide glasses and dense films.", "g_per_cm3": 3.09}, "thermal_conductivity": {"method": "Calculated by the harmonic theory of Allen and Feldman, in r²SCAN+rVV10 without spin, by our plane-wave PAW DFT code. That relaxed the cell's atoms again at its volume, to 0.003 eV/Å, and found its force constants by perturbation theory, at 500 eV and Γ. They were interpolated to 4×4×4 wavevectors, with the long-ranged forces of the Born charges. A mode's diffusivity sums its couplings to the others by the heat flux, and we gave that sum's delta function a Gaussian's standard deviation of 1.4 meV, which is four spacings of the lower half of the modes. The modes have Bose–Einstein statistics, and the structure is frozen at every temperature. Anharmonicity, the long free paths of sound waves, any electrons' heat and a film's interfaces are left out.", "known_error": "It usually reads low, and it failed its check on films. For about 55 bulk oxide glasses at room temperature, it gave a median 0.8 of the measured value, and 0.65 to 1.1 for eight in ten. About a quarter of those were measured as diffusivities, which we multiplied by our own heat capacities. For 19 oxide and nitride films the median was 0.8 too, but that range was 0.5 to 1.6, and it predicted the changes between one laboratory's films no better than assuming none. In–Zn and In–Ga–Zn oxides read 0.45 to 0.75, and no oxide of Hf or Zr could be checked. Other temperatures are nearly unchecked, and the cold values can be much lower still, as Si₃N₄'s was at 100 K.", "at_300_k_w_per_m_k": 0.882, "along_x_y_and_z_at_300_k_w_per_m_k": [0.868, 0.893, 0.884], "by_temperature_w_per_m_k": {"100 K": 0.41, "150 K": 0.59, "200 K": 0.719, "250 K": 0.812, "300 K": 0.882, "400 K": 0.976, "500 K": 1.03, "600 K": 1.07}}, "dielectric_response": {"method": "Perturbation theory in r²SCAN+rVV10 by our DFT code, on a shifted 2×2×2 mesh, with the ions' part from the harmonic modes at Γ. One soft mode can dominate that part in a cell.", "known_error": "These weren't themselves checked against measurements. In 356 oxide cells both constants were a median 2% above those of a method in VASP, whose static constant erred by about 25% against measured oxides. That one was 1.6 to 1.8 times too high for five of nine films with much La or Zr, and only 0.4 to 0.6 of the four highest measured constants, those of Nb₂O₅, SrTa₂O₆, LaLuO₃ and a bismuth borate.", "electronic_dielectric_constant": 3.24, "static_dielectric_constant": 10.6, "mean_born_charges_e": {"Ca": 2.44, "N": -2.27, "O": -1.93, "Si": 3.14, "Y": 3.62}}, "run_times": ["r²SCAN+rVV10 relaxation, perturbation theory with a field and Allen–Feldman sums in our DFT code (102 atoms): 442 s on 16 vCPUs (Intel Xeon)."]}